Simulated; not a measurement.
{"film": "amorphous InGaZnO₄ of low density (5.53 g/cm³)", "defect": "one F in place of an O", "series": "F atoms in place of O in amorphous InGaZnO₄ of low density (5.53 g/cm³), from site to site", "method": "Plane-wave PAW DFT in our DFT code, at the one k-point (¼, ¼, ¼) and at the film's own fixed lattice. r²SCAN found the structures, with the middle of a smooth cutoff at 330 eV in the searches and then at 540 eV. HSE06, DD-PBE0 and HISS are single points at those structures, at 510 eV. DD-PBE0 has 1/ε∞ = 0.292 of exact exchange, by the film's calculated ε∞, and HISS is a double range-separated hybrid. An even number of electrons was relaxed without spin, and then tested for a lower magnetic state in r²SCAN, but not in the hybrids. \"HSE06, relaxed\" is no single point, but has each structure converged again in HSE06. At each charge DFT relaxed starting structures about the site. Where a first round of those gave a form of the wanted sort, with an even number of electrons, a learned potential proposed more. The lowest form of that sort was taken, which needn't be the lowest in the cell. Where hops were searched, it then settled, step by step, into any lower minimum that it reaches with its charge kept, either over less than 0.2 eV or, if that minimum is no hop away, by a way no higher than its lowest hop. The film wasn't annealed about it. At +1 it's the ion F⁻ at the chosen O's site, or within 2.5 Å of it. At −1, r²SCAN searched for a form that traps two further electrons on metals, of which one lies within 4.2 Å of that site or of the ion. Where there is none, or the level (+1/−1) lies over the conduction edge, it's a shallow donor as far as this search shows, and any such trap is at most metastable. Its starts had the ion at or beside its site, so that form and level are for an ion that has had no time to diffuse away. Parting into a neutral vacancy and a distant ion is often lower, and is estimated apart, where both were calculated. That adds the vacancy's formation energy to that of the added ion that is its cell's lowest in r²SCAN, with no interaction or barrier. Charge 0 wasn't searched, since all three traps of one electron that we tested gave it to the band in a larger cell. A formation energy has the Fermi level at the same method's conduction edge, counts F from ½F₂ and O from ½O₂ at rest, and has Kumagai and Oba's correction for a charge's images. A level (q/q′) is the Fermi level at which those charges' lowest forms tie. Unless they say otherwise, levels are counted from the same method's conduction edge in the perfect cell, with its atoms at rest, so a positive one is in the band. The valence edge is that cell's highest filled level, and a level under it means that the holes would rather be in the band. Two charges' forms may lie at different places, and what is calculated from both then includes the energy of that move. The edges are from a 2×2×2 mesh through Γ. Electrons that spread over more than a quarter of the atoms are the band's, and give no value. Atoms' charges and spins, lengths and harmonic wavenumbers are r²SCAN's, the last with all but the defect's own atoms held. A free energy adds the ideal gases, those atoms' modes and an O₂'s spin states, less the chosen O's three modes for each O of the film that those atoms include or replace, and no other change in the film's vibrations or edges. To see whether the glass itself had relaxed, each of r²SCAN's forms was undone and relaxed, which can miss a gain. A form one hop away wasn't, and may include one. It's the end of a hop that was recorded, and others may end lower. In, Ga and Zn count as bonded to O, F or N within 2.65, 2.35 and 2.5 Å, and to Cl within 0.35 more. Two anions are bonded within 2.1 Å, or 2.3 with Cl. A metal's count of O leaves out an added O₂. Its bond to O is broken or made if it passes that length by 0.15 Å on both sides. Coordinates are in Å from the middle of the defect's anions, or from the O that has most of a lone hole, as are a form's distances to the chosen site and to other forms. The film's change leaves out any atom that is added or taken out, with its bonds.", "film's_making": "The film is modelled by 8 cubic, periodic and stoichiometric cells of 168 atoms, with no surface and no hydrogen of their own. A learned potential cooled each from a melt, at 10 K/ps from 1,900 to 700 K, in a swollen box that it then released, which left it less dense, with wider voids. r²SCAN relaxed the cells to zero pressure, though a cube keeps a shear stress of about 1 GPa, and aged them: it put a vacancy (neutral, and +2) or a proton at each O, or a hydride beside each metal atom, relaxed, undid that and relaxed again, and kept any form that was over 0.04 eV lower with no O–O or metal–metal bond. A wider search can still find lower ones. A sputtered or ALD film isn't made so, and its structure may differ.", "known_errors": "At 30 sites of ten such defects in three compositions, r²SCAN's search was repeated with up to twice the starts and other random shakes. Of their 55 forms, 51 kept their energy within 0.05 eV. The other four differed by 0.3 to 0.5 eV (20 to 35% of r²SCAN's mean gap), two each way, so a search can miss a lower form. The two that fell were among the five traps beside F or Cl, so the level (+1/−1) may well be too high, there by 0.15 eV. In cells four times as large, relaxed again in r²SCAN at the lower cutoff and with no new search, 55 formation energies moved by 0.13 eV, and 39 levels by 0.12 (root mean squares; both about 9% of that gap). Those of charged added O, of two holes and of two trapped electrons moved by up to 0.5. At the same structures, 16 r²SCAN levels differed in VASP by 0.04 eV, and 47 formation energies by 0.08 (root mean squares; 3 and 6% of that gap). From each method's conduction edge, 27 two-electron levels of added O, and of N, F or Cl in an O's place, lay on average 0.60 eV higher in r²SCAN than in the RPA with G₀W₀'s edge, and 0.42 higher in HSE06 (20 and 14% of G₀W₀'s gap). DD-PBE0's and HISS's differed from the RPA's by 2 and 4% of it (root mean squares).", "lab_check": "No energy or level of this defect in an amorphous film was compared with a measurement, so those and their trends with composition are unchecked. In crystals, the enthalpies of making ZnF₂ and GaF₃ from their metals' oxides and F₂, with O₂ given off, were compared with measured ones, at 298 K and with r²SCAN's harmonic modes. HSE06's were 2.5% off (0.05 eV for each F; a root mean square), within our bar of 0.2 eV, r²SCAN's and DD-PBE0's 3%, and HISS's 6%. In crystalline In₂O₃ and ZnO, r²SCAN's search found no form that traps further electrons. That agrees with measured films of In₂O₃ and (Mg,Zn)O, in which F is a shallow donor, though most of their F gives no carrier. HSE06's gap of amorphous InGaZnO₄ is 21% under measured ones, and DD-PBE0's and HISS's are 8 to 9% over.", "cell": {"atoms": "In24 Ga24 Zn24 O96", "side_Å": 13.14, "film's_density_g/cm³": 5.53}, "site": "cell 7, site 136 (InGaZn), an O that was chosen at random, apart from its cell's others", "that_O_in_the_perfect_film": {"its_metals_(and_how_many_O_each_has)": "Ga at 1.86 Å (4 O), Zn at 1.96 Å (4 O), In at 2.11 Å (5 O)", "Bader_charge_e": -1.29, "electron's_potential_energy_over_the_mean_at_O_eV": -0.02, "atoms_within_3.5_Å_of_it_xyz": "O 0.00 0.00 0.00; Ga 1.07 0.96 -1.18; Zn 0.25 0.92 1.72; In -1.91 -0.75 -0.52; O 0.18 2.61 -0.89; O -1.02 -2.66 -0.20; O 0.73 0.17 -2.79; O -1.15 0.14 2.80; O 2.83 0.87 -0.75; O -2.86 1.25 -0.18; O 2.15 0.34 2.32; Zn -1.29 -1.91 2.42; In 0.89 -3.14 -0.74; Zn -1.78 2.82 -0.79; O -2.85 -1.42 1.35"}, "cell's_gap_eV": {"r²SCAN": 1.52, "HSE06": 2.67, "DD-PBE0": 3.78, "HISS": 3.57, "HSE06, relaxed": 2.71}, "calculated_static_permittivity_in_the_correction": 11.0, "charges": [{"charge": "+1", "starting_structures": "22", "it_is": "a fluoride ion", "its_anions": [{"atom": "F", "its_metals_(and_how_many_O_each_has)": "Zn at 2.01 Å (3 O), In at 2.17 Å (4 O)", "Bader_charge_e": -0.79}], "from_the_chosen_site_Å": 0.17, "film's_change": {"furthest_move": "Ga by 0.81 Å", "move_over_0.5_Å": "1 Ga", "bonds_made": "1 Ga–O"}, "atoms_within_3.5_Å_xyz": "F 0.00 0.00 0.00; Zn 0.37 0.90 1.76; In -1.89 -0.87 -0.62; Ga 1.53 1.39 -1.70; O 0.33 2.54 -0.85; O -0.88 -2.67 -0.34; O 0.83 0.10 -2.81; O -1.01 0.05 2.76; O -2.73 1.12 -0.23; O 2.25 0.24 2.24; Zn -1.64 2.71 -0.81; O 3.05 0.88 -0.89; Zn -1.18 -2.01 2.41; O -2.72 -1.53 1.30", "its_own_atoms'_wavenumbers_cm⁻¹": [355, 243, 190], "formation_energy_eV": {"r²SCAN": -1.07, "HSE06": -0.83, "DD-PBE0": -0.37, "HISS": -0.44, "HSE06, relaxed": -0.78}, "of_which_the_images'_correction_in_r²SCAN_eV": 0.12, "to_add_for_a_free_energy_eV": {"against": "1 bar of F₂ and 0.2 bar of O₂", "100 °C": -0.07, "250 °C": -0.1, "400 °C": -0.13}}, {"charge": "−1", "starting_structures": "40, of which 19 shared their charge with a band, or had no bond to hold it", "it_is": "a fluoride ion, with two electrons trapped near it", "its_anions": [{"atom": "F", "its_metals_(and_how_many_O_each_has)": "Zn at 2.02 Å (3 O), In at 2.22 Å (5 O)", "Bader_charge_e": -0.81}], "trapped_electrons": {"of_the_highest_filled_level": "In with 3 O has 27% (and gains 0.77 e), Zn with 3 O has 17% (and gains 0.30 e)", "closest_of_those_metals": "In–Zn at 2.68 Å, against 4.45 in the perfect film"}, "from_the_chosen_site_Å": 0.36, "film's_change": {"furthest_move": "O by 1.27 Å", "move_over_0.5_Å": "12 O, 2 Zn, 3 Ga and 2 In", "bonds_broken": "3 In–O, 3 Ga–O and 3 Zn–O", "bonds_made": "3 In–O, 2 Ga–O and 1 Zn–O"}, "atoms_within_3.5_Å_xyz": "F 0.00 0.00 0.00; Zn 0.46 0.94 1.72; In -1.80 -0.98 -0.85; O 0.53 2.51 -0.85; O -2.57 0.99 -0.22; Ga 1.76 1.36 -1.66; O -0.84 -0.01 2.80; O 1.09 0.06 -2.78; O -0.62 -2.78 -0.92; Zn -1.46 2.56 -0.84; In 1.52 -2.70 -0.32; O -2.44 -1.64 1.19; O 2.30 0.21 2.18; Zn 3.15 -0.76 0.54; O 3.22 0.74 -0.81; Zn -1.07 -2.06 2.51", "its_own_atoms'_wavenumbers_cm⁻¹": [331, 224, 192], "trapped_electrons'_Kohn–Sham_level_from_the_conduction_edge_eV": {"r²SCAN": -0.47, "HSE06": -1.1, "DD-PBE0": -2.06, "HISS": -1.58, "HSE06, relaxed": -1.15}, "formation_energy_eV": {"r²SCAN": -0.29, "HSE06": -0.31, "DD-PBE0": -0.69, "HISS": -0.29, "HSE06, relaxed": -0.33}, "of_which_the_images'_correction_in_r²SCAN_eV": 0.11, "to_add_for_a_free_energy_eV": {"against": "1 bar of F₂ and 0.2 bar of O₂"}}], "between_the_charges'_forms_in_r²SCAN_Å": {"+1 and −1": 0.2}, "levels_from_the_conduction_edge_eV": {"(+1/−1)": {"r²SCAN": 0.39, "HSE06": 0.26, "DD-PBE0": -0.16, "HISS": 0.08, "HSE06, relaxed": 0.23}}, "stablest_of_these_charges_at_the_conduction_edge,_before_any_hop": {"r²SCAN": "+1", "HSE06": "+1", "DD-PBE0": "−1", "HISS": "+1", "HSE06, relaxed": "+1"}, "those_methods_agree_on_it": false, "formation_energy_of_this_site's_bare_vacancy,_before_any_settling_elsewhere,_by_charge_eV": {"+2": {"r²SCAN": 3.39, "HSE06": 3.77, "DD-PBE0": 4.8, "HISS": 4.97, "HSE06, relaxed": 3.85}, "0": {"r²SCAN": 3.62, "HSE06": 3.62, "DD-PBE0": 3.81, "HISS": 4.34, "HSE06, relaxed": 3.62}}, "energy_of_filling_it_from_½F₂,_with_electrons_at_the_conduction_edge_eV": {"from charge 0 to +1": {"r²SCAN": -4.69, "HSE06": -4.45, "DD-PBE0": -4.18, "HISS": -4.78, "HSE06, relaxed": -4.39}, "from charge +2 to +1": {"r²SCAN": -4.46, "HSE06": -4.6, "DD-PBE0": -5.18, "HISS": -5.41, "HSE06, relaxed": -4.63}}, "if_it_parts_into_that_vacancy_and_a_distant_ion": {"added_ions_compared_in_this_cell": 2, "formation_energy_of_the_lowest_at_−1_eV": {"r²SCAN": -3.63, "HSE06": -3.7, "DD-PBE0": -4.24, "HISS": -4.44, "HSE06, relaxed": -3.71}, "its_sum_with_the_neutral_vacancy's_eV": {"r²SCAN": -0.01, "HSE06": -0.07, "DD-PBE0": -0.43, "HISS": -0.1, "HSE06, relaxed": -0.1}, "that_sum_over_the_searched_form_at_−1_eV": {"r²SCAN": 0.28, "HSE06": 0.23, "DD-PBE0": 0.26, "HISS": 0.18, "HSE06, relaxed": 0.23}, "level_(+1/−1)_with_that_sum,_from_the_conduction_edge_eV": {"r²SCAN": 0.53, "HSE06": 0.38, "DD-PBE0": -0.03, "HISS": 0.17, "HSE06, relaxed": 0.34}, "note": "The bare vacancy is shallow in r²SCAN, so the band may take its electrons."}, "notes": ["At charge −1, in r²SCAN, the highest filled level lies within 0.55 eV of the conduction edge, so in a larger cell the band may take its electrons.", "At charge −1, the film doesn't go back once the defect is undone, but in r²SCAN stays 0.53 eV over where it began.", "In r²SCAN, HSE06, HISS and relaxed HSE06 it's a shallow donor here, unless the ion can leave its site behind, and this form at −1 is at most metastable."], "note_on_the_runs": "A run of rough relaxations has up to four, with the time of all and the steps of the longest.", "run_times": ["rough r²SCAN relaxations of a search, in our DFT code, 27 runs (168 atoms): 150 to 2,973 s each on 4 vCPUs (AMD EPYC, Intel Xeon).", "relaxations with a learned potential, and not DFT (168 atoms): 11 s on one shared H100.", "r²SCAN relaxation and single point, in our DFT code, 4 runs (168 atoms): 174 to 263 s each on 8 vCPUs (AMD EPYC).", "single points in HSE06, DD-PBE0, HISS, with the search for lower states, in our DFT code, 2 runs (168 atoms): 44 to 52 s each on one H100.", "HSE06 relaxation and single point, in our DFT code, 2 runs (168 atoms): 26 to 32 s each on one H100.", "r²SCAN force constants by finite differences, in our DFT code, 3 runs (168 atoms): 182 to 547 s each on 8 vCPUs (AMD EPYC, Intel Xeon).", "the molecule F₂ in each method, with its modes, in our DFT code (2 atoms): 455 s on 8 vCPUs (Intel Xeon).", "the molecule O₂ in each method, in our DFT code (2 atoms): 229 s on 8 vCPUs (AMD EPYC).", "rough r²SCAN relaxations of a search, in our DFT code (168 atoms): 57 s on 8 vCPUs (AMD EPYC).", "single points in HSE06, DD-PBE0, HISS, with the search for lower states, in our DFT code (168 atoms): 45 s on one H200.", "HSE06 relaxation and single point, in our DFT code (168 atoms): 27 s on one H200.", "single points in r²SCAN, HSE06, DD-PBE0, HISS, with the search for lower states, in our DFT code (168 atoms): 142 s on one H200.", "single points in HSE06, with the search for lower states, in our DFT code (168 atoms): 36 s on one H200."]}